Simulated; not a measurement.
{"formula": "SrSeO4", "space_group": "P2_1/c", "property": "point defect", "of": {"defect": "O vacancy", "site": ["O", "4e", 0.4108, 0.2152, 0.1241]}, "method": {"name": "r²SCAN supercell at one k-point, searched from several starting structures in PBEsol, corrected for its size, and set against HSE06's band edges", "program": "VASP 6.6.1, with our DFT code for the band edges and the permittivity, and pydefect 0.10.1 for the correction", "known_error": "Seven anion vacancies' levels were 0.6 eV from measured ones on average; formation energies were 0.5 eV off for Schottky and Frenkel pairs, nearly all in halides, and a like calculation of neutral oxygen vacancies was 0.8 eV off."}, "notes": ["The remaining notes are on the crystal's structure and ground state.", "The gap in r²SCAN is typically 20 to 30% too narrow, by our tests."], "caution": "Some of these results are doubtful; see the notes after them.", "values": {"host_band_gap_eV": 5.96, "stable_charges": [2, 1, 0], "further_charges_may_be_stable": true, "transition_levels": [{"charges": "+2/+1", "above_valence_band_eV": 1.51, "below_conduction_band_eV": 4.45}, {"charges": "+1/0", "above_valence_band_eV": 1.57, "below_conduction_band_eV": 4.4}], "formation_energy_with_fermi_level_at_valence_band_top_eV": {"+2": -2.87, "+1": -1.35, "0": 0.21}, "formation_energy_with_fermi_level_in_mid_gap_eV": 0.21, "growth_for_these_energies": {"chemical_potentials_from_elements_at_0_K_eV": {"O": -0.88}, "in_equilibrium_with": ["solid SrSeO₃ from the Materials Project"]}, "unpaired_electrons": {"+2": 0, "+1": 1, "0": 0}, "capture_of_a_carrier": {"charge_before": 1, "captures": "electron", "zero_phonon_line_eV": 4.4, "relaxation_energy_eV": 1.23, "mean_phonon_energy_meV": 57, "huang_rhys_factor": 21.5, "classical_barrier_to_nonradiative_capture_eV": 2.04, "emission_peak_if_radiative_eV": 3.17, "emission_width_at_300_K_eV": 0.7}}, "structure": {"cell": {"a": 6.871, "b": 7.355, "c": 8.665, "beta": 127.03}, "sites": [["Sr", "4e", 0.1787, 0.1567, 0.2795], ["Se", "4e", 0.3085, 0.665, 0.1935], ["O", "4e", 0.1165, 0.6621, 0.6148], ["O", "4e", 0.1913, 0.5047, 0.2469], ["O", "4e", 0.3287, 0.6099, 0.0194], ["O", "4e", 0.4108, 0.2152, 0.1241]], "relaxed_in": "r²SCAN", "starting_structure": "a measured one from the Crystallography Open Database"}, "ground_state": {"method": "r²SCAN", "program": "our DFT code", "energy_above_hull_meV_per_atom": 0, "magnetic_order": "none"}, "notes_on_the_results": {"notes": ["Charges from +2 to 0 were calculated, in a supercell of 72 atoms whose images lie 10.1 Å apart. There, at one mean-value k-point, away from Γ, VASP relaxed eight defect structures with PBEsol, and then, with r²SCAN, the best at each charge that the defect held. A relaxation stops, often at its first step in the second functional, once it is predicted to gain under 4 meV more in the first or 8 meV in the second, and that gain is counted. One that runs out of steps may have up to 50 meV left. The size correction (after Kumagai and Oba) uses a static permittivity of 7.4 to 9.6 by axis. Of three sites it is on the one that is lowest at a charge of +2, by 0.23 and 0.98 eV in PBEsol. Its other charges were started only there, and on another site its levels may differ. Of the four sites that O has, only three were calculated.", "Aligned by the mean electrostatic potential, HSE06's valence-band top lies 0.84 eV below r²SCAN's, and its conduction-band bottom 0.48 eV above r²SCAN's, whose gap is 4.65 eV with the supercell's settings. Unless it is said below, a deep level stays put while those edges move, so its depth changes by that edge's shift.", "At a charge of +2, one O atom nearby moves 2.5 Å, into the empty site (so that the vacancy is then on that atom's site), and then has 1 Se at 1.62 Å. At a charge of +1, with one unpaired electron and 89% of the atoms' spin on three O and one Se, its nearest Se (at first 1.64 Å away) moves about 0.05 Å inwards. At a charge of 0, its nearest Se (at first 1.64 Å away) moves about 0.2 Å inwards.", "By these energies the crystal can't form from O₂ at 1000 K and 1 bar (−1.10 eV for O), so the growth that needs the least of that gas is taken, whether or not it is the best.", "At a charge of +1 the defect can capture an electron from the conduction-band bottom, which frees 4.40 eV. The atoms then move, by 4.4 amu^½ Å in mass-weighted distance, and give 1.23 eV to phonons, so the emission peaks at 3.17 eV. Of that relaxation, 0.42 eV is the correction for the cell's size, mostly for the ions' polarisation beyond it. The motion and its forces are only those within the cell. By the forces that set off that motion, the phonons' mean energy is 57 meV, and so the Huang–Rhys factor is 22. That makes the band 0.62 eV wide at half its height in the cold, and 0.70 eV at 300 K. The two states' parabolas cross 2.0 eV up, which is the classical barrier to capture without light. Any error in HSE06's gap passes into these energies. Stiff modes rule the phonons' mean energy, so the Huang–Rhys factor is a lower bound. The electron is taken from its band's edge, though by this method it first traps itself in this crystal, by 1.30 eV, which would lower the zero-phonon line by as much. In our tests in GaN, this method's emission peaks were 0.15 to 0.9 eV too low.", "No run was made at a negative charge, since the search stops where PBEsol shows no level of the defect's own for more electrons, so such a state isn't ruled out.", "With the Fermi level less than 1.43 eV above the valence-band top its energy is below zero, so it would form until it had pushed the Fermi level back.", "The charge +1 is stable by only 0.02 eV, which is within this method's error, so it may not be stable at all. At a charge of +2 the vacancy has moved from the site that is named to a neighbouring one, which may be of another kind. Only the nearest neighbours are listed, so longer bonds may be left out. HSE06 often makes so wide a gap too narrow, by a few tenths of an eV or, in the widest, by over 2 eV, so levels may lie further from one edge or both than is given, and one just inside the true gap may be missed. The edges' error also passes into the formation energies of charged states, and of those with a shallow or localised carrier."]}, "run_times": {"this_property": ["Our DFT code, r²SCAN single point (24 atoms, 36 k-points): 11 s on 4 vCPUs (AMD EPYC).", "Our DFT code, HSE06 single point with band energies (24 atoms, 20 k-points, bands at 1 k-point): 1.7 min on 16 vCPUs (Intel Xeon).", "Our DFT code, r²SCAN single point with band energies (24 atoms, 60 k-points, bands at 4 k-points): 24 s on 4 vCPUs (Intel Xeon Platinum 8488C).", "Our DFT code, r²SCAN DFPT Γ-point phonons, permittivity and Born charges with their ground state (24 atoms, 36 k-points, further k-points of its own for the field's response): 53 s on 16 vCPUs (AMD EPYC).", "pydefect, finite-size charge corrections, 9 runs: 2 to 4 s each on 4 vCPUs (AMD EPYC), summing to 27 s.", "Its runs, timed or not, include those on the perfect crystal, and any on an element, but not those behind its hull of competing phases."]}}